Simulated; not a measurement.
{"formula": "Ba6Bi2PTe", "space_group": "P2_1/c", "property": "electric field gradients and quadrupole couplings", "method": {"name": "r²SCAN+rVV10", "program": "dft", "known_error": "In our tests on 74 crystals, none a known magnet or with a U, 83 quadrupole couplings lay typically 10% from the measured ones, but small ones can be far off, and in four salts with nearly degenerate d orbitals Fe's Mössbauer splittings were mostly 1.6 to 3 times too large."}, "notes": ["The gradients are for atoms at rest. Vzz is the tensor's principal value of largest size. A coupling is the size of eQVzz/h, for the isotope's tabulated quadrupole moment Q (Stone, IAEA, INDC(NDS)-0833, 2021, and for Bi arXiv:2503.19488). A site's number counts its element's sites in the structure's order. The gradients are calculated with harder PAW data than usual, which can change the gradients at elements other than Bi by about a tenth.", "Spin–orbit coupling is left out, which can move the gradients at and beside Bi and Te. In our tests it moved some heavy elements' by next to nothing, and Bi's in Bi₂Se₃ by over half.", "At Ba1, Ba2, Ba3, P and Te, a coarser mesh of k-points may change the gradient by up to a quarter, or by 0.04 × 10²¹ V/m² where it is small.", "The gradients are those of the magnetic state, whose order, uneven filling of the orbitals or slight distortion can give a site a gradient or an asymmetry that the structure's symmetry forbids. Where it makes a site's atoms differ, the largest is given. An NQR line leaves out the hyperfine field of that order, which would split it."], "caution": "Some of these results are doubtful; see the notes after them.", "values": {"sites": {"Ba1": {"Vzz_1e21_V_per_m2": 11.4, "asymmetry": 0.35, "isotope": "137Ba", "quadrupole_coupling_size_MHz": 65.1, "highest_NQR_line_MHz": 33.2}, "Ba2": {"Vzz_1e21_V_per_m2": -14.4, "asymmetry": 0.13, "isotope": "137Ba", "quadrupole_coupling_size_MHz": 82.1, "highest_NQR_line_MHz": 41.2}, "Ba3": {"Vzz_1e21_V_per_m2": -11.2, "asymmetry": 0.19, "isotope": "137Ba", "quadrupole_coupling_size_MHz": 63.8, "highest_NQR_line_MHz": 32.1}, "Bi": {"Vzz_1e21_V_per_m2": -14.2, "asymmetry": 0.88, "Vzz_axis": "at 13° to its shortest bond (to Ba)", "isotope": "209Bi", "quadrupole_coupling_size_MHz": 145, "highest_NQR_line_MHz": 22.6}, "P": {"Vzz_1e21_V_per_m2": 1.34, "asymmetry": 0.89}, "Te": {"Vzz_1e21_V_per_m2": -6.08, "asymmetry": 0.99}}}, "structure": {"cell": {"a": 8.131, "b": 9.285, "c": 14.434, "beta": 123.93}, "sites": [["Ba", "4e", 0.0966, 0.0553, 0.2387], ["Ba", "4e", 0.2317, 0.7002, 0.0687], ["Ba", "4e", 0.3833, 0.1757, 0.0689], ["Bi", "4e", 0.2938, 0.0993, 0.748], ["P", "2a", 0, 0, 0], ["Te", "2d", 0.5, 0, 0.5]], "relaxed_in": "r²SCAN+rVV10", "starting_structure": "a calculated one from the Alexandria database"}, "ground_state": {"method": "r²SCAN+rVV10", "program": "dft", "energy_above_hull_meV_per_atom": 86, "magnetic_order": "ferromagnetic", "kind_of_order_is_decided_in_this_method": false}, "notes_on_the_results": {"notes": ["By Löwdin's projections, Bi's p orbital along the axis of Vzz holds 1.33 electrons, and the two across it 1.32 each on average. These counts move charge from anions to cations, so they compare only between sites with like neighbours, and to about 0.03 electron. In our tests an imbalance of under 0.2 electron followed the gradient poorly.", "Where the asymmetry is near 1, Vzz's sign and axis say little.", "The remaining notes are on the crystal's structure and ground state.", "DFT often gives a metal weak moments that the real one lacks, so this one's may not be real."]}, "run_times": {"this_property": ["r²SCAN+rVV10 single point with electric field gradients (20 atoms, 240 k-points, spin-polarised, 800 eV cutoff): 12 min on 32 vCPUs (Intel Xeon).", "r²SCAN+rVV10 single point with electric field gradients (20 atoms, 96 k-points, spin-polarised, 800 eV cutoff): 10 min on 16 vCPUs (Intel Xeon).", "r²SCAN+rVV10 single point (20 atoms, 96 k-points, spin-polarised): 3.4 min on 16 vCPUs (Intel Xeon).", "Together these used 10 vCPU-hours."]}}